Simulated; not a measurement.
{"material": "amorphous Al₀.₆P₀.₄O₁.₉ on InGaP₂", "family": "amorphous insulators on silicon, germanium and other cubic channels", "design": {"channel": "InGaP2", "host": "Al", "guest": "P", "share": 0.4, "nitrogen": 0}, "what": "one cell of amorphous Al₀.₆P₀.₄O₁.₉", "formula": "Al24O76P16", "method": "Quenched from the melt with the learned potential PET-MAD, which also gave the vibrations, and relaxed with its cell in r²SCAN (our DFT code). The gap with vibrations is from one snapshot, so its difference from the gap at rest is noisy. A gap is at Γ. It passes over one filled level for every 20 anions, and up to as many empty ones that are spread over fewer than ten atoms. The optical permittivity is from r²SCAN in VASP.", "check_against_measurements": {"summary": "This method failed its check, against internal photoemission from one group on 12 channels and photoemission from seven groups on silicon. Between channels, a change in the insulator's conduction edge over the channel's valence edge was 0.68 eV off (root mean square), where 0.5 was allowed and predicting no change gives 0.70. A change of insulator was 0.69 eV off for electrons, against 0.64, and 0.87 for holes, against 0.92. Without silica, both were about twice as far off as predicting no change. Against internal photoemission, the conduction edges of insulators other than silica lay 0.5 eV too low on silicon, on average, and 0.5 eV too high on germanium. Barriers for holes were 0.7 eV too high on average, and Al₂O₃'s and HfO₂'s on silicon 0.9 to 2.3 eV too high. Nine of the alloy channels weren't compared, SiGe among them. The channel's gap, which the barrier for electrons subtracts, is unchecked, as are the density, the permittivity and the bonds.", "properties": {}}, "caveats": ["By our own rule, a cell is partly crystallised if its cations' strongest Bragg peak is over half a perfect crystal's. Glassy ones have 0.15 to 0.4 of it, and some lie between.", "The hybrid's gaps of these glasses can miss those of real films by about 2 eV either way. Silica's is 9.9 eV against a measured 8.9 (Afanas'ev and Stesmans, 2000)."], "quench_ps": 13.8, "partly_crystallised": false, "density_g_cm3": 2.34, "optical_permittivity_zz": 2.194, "gap_ev": {"r2scan": 5.151, "hse06": 6.262, "dielectric_dependent_pbe0": 9.133, "dielectric_dependent_pbe0_with_vibrations": 9.08}, "cations": {"Al": {"anions_around": 4.167, "median_bond_angstrom": 1.775}, "P": {"anions_around": 4.0, "median_bond_angstrom": 1.528}}, "largest_force_left_ev_angstrom": 0.04, "structure_from_learned_potential": {"lattice_angstrom": [[11.918, 0.0, 0.0], [0.0, 11.918, 0.0], [0.0, 0.0, 11.918]], "sites_fractional": [["O", 0.1296, 0.5561, 0.6293], ["Al", 0.3197, 0.6364, 0.3644], ["O", 0.6328, 0.353, 0.0074], ["O", 0.8056, 0.6324, 0.7972], ["Al", 0.7204, 0.3849, 0.6914], ["O", 0.9115, 0.0406, 0.9752], ["P", 0.7087, 0.7315, 0.3712], ["O", 0.2666, 0.7981, 0.0264], ["P", 0.4559, 0.6599, 0.665], ["O", 0.4504, 0.1419, 0.5522], ["O", 0.7285, 0.7627, 0.6544], ["Al", 0.5043, 0.6473, 0.9851], ["O", 0.3368, 0.8581, 0.2521], ["P", 0.5253, 0.8729, 0.8665], ["O", 0.8527, 0.1072, 0.601], ["O", 0.8358, 0.7639, 0.341], ["Al", 0.1404, 0.5806, 0.1663], ["P", 0.4637, 0.0205, 0.5093], ["O", 0.5767, 0.9789, 0.5533], ["P", 0.5396, 0.6411, 0.2376], ["O", 0.8172, 0.2166, 0.0306], ["O", 0.5722, 0.8834, 0.7497], ["O", 0.5901, 0.1395, 0.0687], ["O", 1.0, 0.4842, 0.8309], ["O", 0.6594, 0.2573, 0.644], ["P", 0.7223, 0.2517, 0.3555], ["O", 0.2654, 0.7257, 0.4672], ["O", 0.1849, 0.9522, 0.4257], ["P", 0.9258, 0.8245, 0.419], ["O", 0.7074, 0.2752, 0.2315], ["O", 0.0692, 0.4792, 0.2509], ["P", 0.2968, 0.5111, 0.9617], ["O", 0.7396, 0.5036, 0.6037], ["O", 0.1209, 0.5931, 0.4101], ["O", 0.2877, 0.3811, 0.5761], ["O", 0.3851, 0.4426, 0.0129], ["O", 0.4912, 0.3825, 0.5303], ["Al", 0.7889, 0.4951, 0.4578], ["P", 0.5933, 0.0125, 0.0619], ["O", 0.2472, 0.4776, 0.8469], ["O", 0.1999, 0.0392, 0.0441], ["Al", 0.6112, 0.8423, 0.6021], ["Al", 0.1763, 0.9096, 0.9843], ["O", 0.5017, 0.7389, 0.5761], ["Al", 0.3275, 0.7576, 0.1527], ["Al", 0.8276, 0.7861, 0.7725], ["P", 0.3826, 0.4496, 0.5279], ["O", 0.95, 0.6626, 0.9788], ["O", 0.1929, 0.5412, 0.0353], ["O", 0.3993, 0.8735, 0.8716], ["O", 0.4005, 0.5538, 0.6075], ["Al", 0.8912, 0.5629, 0.8938], ["O", 0.8026, 0.4663, 0.9603], ["O", 0.9239, 0.5192, 0.4049], ["P", 0.8728, 0.1552, 0.9327], ["Al", 0.1418, 0.4078, 0.5841], ["O", 0.6106, 0.2186, 0.4087], ["O", 0.1922, 0.8889, 0.8401], ["O", 0.985, 0.7418, 0.4917], ["O", 0.807, 0.1568, 0.3718], ["Al", 0.6878, 0.2466, 0.0896], ["Al", 0.9821, 0.3375, 0.7862], ["O", 0.083, 0.3919, 0.4483], ["Al", 0.1283, 0.6798, 0.5354], ["Al", 0.1019, 0.8089, 0.7563], ["O", 0.7615, 0.359, 0.4168], ["O", 0.1585, 0.8077, 0.6176], ["O", 0.3645, 0.7103, 0.7335], ["O", 0.6609, 0.8151, 0.4491], ["O", 0.5074, 0.9629, 0.1415], ["O", 0.0463, 0.8469, 0.0087], ["O", 0.7101, 0.9689, 0.0862], ["O", 0.7842, 0.1368, 0.8378], ["Al", 0.4051, 0.9834, 0.249], ["Al", 0.2924, 0.7615, 0.8673], ["O", 0.4608, 0.0165, 0.3815], ["O", 0.4746, 0.6915, 0.1295], ["O", 0.6452, 0.7296, 0.2557], ["O", 0.3632, 0.632, 0.9357], ["O", 0.3496, 0.4979, 0.415], ["Al", 0.2569, 0.8635, 0.5215], ["O", 0.122, 0.0103, 0.231], ["Al", 0.7874, 0.1823, 0.6984], ["Al", 0.1319, 0.5467, 0.7827], ["O", 0.557, 0.613, 0.7299], ["Al", 0.8815, 0.0733, 0.4681], ["O", 0.5814, 0.5278, 0.2197], ["Al", 0.8254, 0.9199, 0.0054], ["O", 0.2626, 0.6416, 0.2267], ["O", 0.4626, 0.6702, 0.3349], ["O", 0.8488, 0.3214, 0.7189], ["O", 0.8733, 0.8146, 0.1039], ["P", 0.0885, 0.9852, 0.3515], ["O", 0.3692, 0.9476, 0.5588], ["O", 0.0445, 0.6946, 0.1582], ["P", 0.1996, 0.1039, 0.1559], ["O", 0.7123, 0.6123, 0.4145], ["O", 0.9695, 0.2273, 0.8863], ["O", 0.6141, 0.5569, 0.9729], ["O", 0.6575, 0.4327, 0.8131], ["P", 0.0471, 0.4923, 0.3767], ["O", 0.0885, 0.3347, 0.692], ["O", 0.7834, 0.8628, 0.8829], ["Al", 0.7019, 0.6215, 0.694], ["O", 0.0175, 0.075, 0.4052], ["O", 0.963, 0.8027, 0.7356], ["Al", 0.5517, 0.2465, 0.5395], ["O", 0.1598, 0.6852, 0.8219], ["O", 0.3156, 0.0936, 0.2109], ["O", 0.8674, 0.9223, 0.4732], ["P", 0.979, 0.7535, 0.0645], ["O", 0.0119, 0.8753, 0.3311], ["O", 0.1447, 0.2126, 0.1599], ["P", 0.676, 0.451, 0.9408], ["O", 0.5664, 0.7683, 0.9295], ["O", 0.5638, 0.9817, 0.9357]]}, "structure_after_r2scan": {"lattice_angstrom": [[11.955, -0.065, -0.064], [-0.065, 11.918, 0.151], [-0.064, 0.151, 11.754]], "sites_fractional": [["O", 0.1284, 0.5549, 0.6292], ["Al", 0.3236, 0.6371, 0.3653], ["O", 0.6322, 0.3494, 0.0074], ["O", 0.8081, 0.6323, 0.7987], ["Al", 0.7214, 0.3837, 0.6929], ["O", 0.9094, 0.0382, 0.984], ["P", 0.7096, 0.7358, 0.3681], ["O", 0.2657, 0.7982, 0.0225], ["P", 0.4557, 0.6598, 0.6645], ["O", 0.4493, 0.1392, 0.5538], ["O", 0.7271, 0.7615, 0.6536], ["Al", 0.5027, 0.6429, 0.9855], ["O", 0.3344, 0.8571, 0.2511], ["P", 0.5256, 0.871, 0.8638], ["O", 0.8559, 0.1062, 0.6093], ["O", 0.8347, 0.772, 0.3367], ["Al", 0.1421, 0.5801, 0.1676], ["P", 0.4635, 0.0204, 0.5075], ["O", 0.5778, 0.9791, 0.5484], ["P", 0.5398, 0.6431, 0.2383], ["O", 0.8197, 0.2143, 0.0401], ["O", 0.5724, 0.882, 0.746], ["O", 0.5953, 0.1335, 0.0675], ["O", 0.9996, 0.483, 0.8338], ["O", 0.6596, 0.2556, 0.6486], ["P", 0.7215, 0.2528, 0.3604], ["O", 0.266, 0.7246, 0.4653], ["O", 0.1871, 0.956, 0.4209], ["P", 0.9259, 0.8285, 0.4173], ["O", 0.7055, 0.2768, 0.2343], ["O", 0.066, 0.4773, 0.2493], ["P", 0.296, 0.5115, 0.9635], ["O", 0.7392, 0.5048, 0.6047], ["O", 0.1184, 0.5935, 0.4071], ["O", 0.2865, 0.38, 0.5814], ["O", 0.3858, 0.445, 0.0171], ["O", 0.4893, 0.3806, 0.5354], ["Al", 0.788, 0.4971, 0.4578], ["P", 0.5942, 0.0068, 0.0611], ["O", 0.246, 0.4765, 0.8481], ["O", 0.1973, 0.0376, 0.0378], ["Al", 0.6114, 0.8414, 0.5976], ["Al", 0.176, 0.9091, 0.9779], ["O", 0.5019, 0.7375, 0.5718], ["Al", 0.3276, 0.7584, 0.1508], ["Al", 0.8279, 0.7863, 0.7707], ["P", 0.3818, 0.4481, 0.5316], ["O", 0.9534, 0.6582, 0.9829], ["O", 0.1927, 0.5395, 0.0363], ["O", 0.4001, 0.8731, 0.8674], ["O", 0.4007, 0.552, 0.6099], ["Al", 0.8929, 0.5609, 0.8973], ["O", 0.8019, 0.4669, 0.9679], ["O", 0.922, 0.5182, 0.4033], ["P", 0.8719, 0.1537, 0.9411], ["Al", 0.1416, 0.407, 0.5875], ["O", 0.6103, 0.218, 0.4136], ["O", 0.1928, 0.8896, 0.8327], ["O", 0.984, 0.7407, 0.4875], ["O", 0.8066, 0.1592, 0.3785], ["Al", 0.6888, 0.2434, 0.0925], ["Al", 0.9825, 0.3366, 0.791], ["O", 0.0807, 0.3917, 0.4509], ["Al", 0.1278, 0.679, 0.5313], ["Al", 0.1006, 0.8096, 0.7505], ["O", 0.7597, 0.3603, 0.4208], ["O", 0.1569, 0.8066, 0.6115], ["O", 0.3637, 0.7107, 0.7295], ["O", 0.6609, 0.8182, 0.4444], ["O", 0.5053, 0.9588, 0.1397], ["O", 0.0462, 0.846, 0.0031], ["O", 0.7081, 0.9583, 0.088], ["O", 0.7815, 0.1379, 0.8462], ["Al", 0.4026, 0.9832, 0.2456], ["Al", 0.2918, 0.7626, 0.8629], ["O", 0.4573, 0.0214, 0.3779], ["O", 0.4727, 0.6919, 0.1285], ["O", 0.6455, 0.7327, 0.2507], ["O", 0.3613, 0.6324, 0.9345], ["O", 0.3494, 0.4973, 0.416], ["Al", 0.2579, 0.8624, 0.5168], ["O", 0.1165, 0.027, 0.229], ["Al", 0.7877, 0.1815, 0.7031], ["Al", 0.1308, 0.5467, 0.7841], ["O", 0.5561, 0.6142, 0.7335], ["Al", 0.8834, 0.0739, 0.4747], ["O", 0.5804, 0.5301, 0.2226], ["Al", 0.8236, 0.9152, 0.0063], ["O", 0.266, 0.6398, 0.2262], ["O", 0.466, 0.6721, 0.3374], ["O", 0.8492, 0.3211, 0.722], ["O", 0.8766, 0.8096, 0.1045], ["P", 0.0879, 0.9928, 0.3505], ["O", 0.371, 0.9437, 0.5574], ["O", 0.051, 0.6969, 0.1609], ["P", 0.2014, 0.1089, 0.1449], ["O", 0.7148, 0.6162, 0.4136], ["O", 0.9689, 0.2257, 0.8935], ["O", 0.6133, 0.5548, 0.9742], ["O", 0.6616, 0.4367, 0.8131], ["P", 0.0444, 0.4922, 0.3761], ["O", 0.0877, 0.3325, 0.6971], ["O", 0.7841, 0.8613, 0.881], ["Al", 0.7009, 0.6196, 0.6968], ["O", 0.0183, 0.0777, 0.4105], ["O", 0.9618, 0.8071, 0.7326], ["Al", 0.5499, 0.2454, 0.5439], ["O", 0.1587, 0.6856, 0.8196], ["O", 0.3158, 0.094, 0.2028], ["O", 0.8694, 0.9229, 0.476], ["P", 0.9822, 0.752, 0.0647], ["O", 0.0102, 0.8835, 0.3283], ["O", 0.1554, 0.221, 0.1373], ["P", 0.6764, 0.451, 0.9435], ["O", 0.5651, 0.7662, 0.9301], ["O", 0.5654, 0.9795, 0.9325]]}, "run_times": ["r²SCAN and HSE06 on the channel's crystal in our DFT code (8 atoms): 85 s on 16 vCPUs (Intel Xeon).", "melt, quench and vibrations of the glass with PET-MAD, 6 runs (116 atoms): 2,844 to 3,034 s each on 4 vCPUs (AMD EPYC).", "r²SCAN relaxation of the glass in our DFT code, with no result: 338 s on 16 vCPUs (AMD EPYC).", "r²SCAN relaxation of the glass in our DFT code, 5 runs (116 atoms): 113 to 223 s each on 16 vCPUs (AMD EPYC).", "levels of the glass in our DFT code, once with HSE06 and twice with dielectric-dependent PBE0, 5 runs (116 atoms): 289 to 526 s each on 16 vCPUs (AMD EPYC, Intel Xeon).", "melt and quench of the insulator on the channel with PET-MAD, 10 runs (245 atoms): 583 to 2,730 s each on 16 vCPUs (AMD EPYC, Intel Xeon).", "r²SCAN relaxation of the stack in our DFT code, 10 runs (245 atoms): 222 to 728 s each on 16 vCPUs (AMD EPYC, Intel Xeon)."]}